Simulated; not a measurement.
{"formula": "Sr2ZrF8", "space_group": "I-42m", "property": "elastic stiffness", "method": {"name": "r²SCAN, from the stresses under small strains with the atoms relaxed, at 0 K", "program": "dft", "known_error": "In our tests of r²SCAN on semiconductors and insulators without moments, the bulk modulus was typically 6% from the measured one (167 crystals), and the shear modulus 4%, mostly too high (57)."}, "notes": ["The remaining notes are on the crystal's structure and ground state.", "The gap of a halide in r²SCAN is typically 25 to 35% too narrow, by our tests."], "caution": "Some of these results are doubtful; see the notes after them.", "values": {"bulk_modulus_GPa": null, "shear_modulus_GPa": null, "young_modulus_GPa": null, "poisson_ratio": null, "elastically_stable": null, "elastic_constants_GPa": null, "density_g_per_cm3": 4.05}, "structure": {"cell": {"a": 5.42, "c": 11.668}, "sites": [["Sr", "4e", 0, 0, 0.3318], ["Zr", "2a", 0, 0, 0], ["F", "8i", 0.1708, 0.1708, 0.1572], ["F", "8i", 0.2473, 0.2473, 0.4493]], "relaxed_in": "r²SCAN", "starting_structure": "a calculated one, made by putting other elements into a structure from the Materials Project or the Crystallography Open Database and relaxing it with the learned potential PET-OMat"}, "ground_state": {"method": "r²SCAN", "program": "dft", "energy_above_hull_meV_per_atom": 62, "magnetic_order": "none"}, "notes_on_the_results": {"notes": ["A strain of about 1% moves atoms by up to 0.17 Å, too far for the stresses to be taken as linear in it, so there are no reliable elastic constants. The crystal is very soft along that motion, or unstable. Atoms of the site F1, counting that element's sites in the structure's order, move furthest, one of them roughly along [211], under the strain ε₂ = −1%, ε₅ = +1.5% (x along a and y in the plane of a and b).", "A linear fit to the stresses all the same gives, in GPa, C₁₁ = 58.8, C₁₂ = 56.8, C₁₃ = 52.0, C₃₃ = 153, C₄₄ = −22.8, C₆₆ = 45.9 (atoms relaxed under strains of about 1%, x along a and y in the plane of a and b). By those the crystal would be mechanically unstable, but such a fit can't show that it is. These numbers may be far off, and don't count as results."]}, "run_times": {"this_property": ["r²SCAN relaxation in a fixed cell for the elastic constants, 4 runs (11 atoms, 147 k-points): from 11 s (5 steps) to 19 s (6 steps) on 16 vCPUs (AMD EPYC), summing to 65 s."]}}